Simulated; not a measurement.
{"formula": "LaAgIn2", "space_group": "Cmcm", "property": "Bader charges", "method": {"name": "r²SCAN, with Bader's analysis of the density", "program": "our DFT code", "known_error": "In our tests on over 100 crystals, our DFT code's and VASP's mean charges of an element differed by 0.01 e in the median, and by about 0.3 e at most, in perchlorates, where our DFT code's match a calculation with all the electrons."}, "notes": ["A Bader charge is not an oxidation state: in a salt it's usually smaller, and in an alloy it also counts how the atoms share the space.", "Our own script averages the atoms' charges, and gives any maximum of the density on a bond between two like atoms of a non-metal or metalloid to those atoms.", "Electrons between the atoms, as in an electride, count as an atom's unless the density has a maximum there."], "structure": {"cell": {"a": 4.893, "b": 11.24, "c": 7.319}, "sites": [["La", "4c", 0, 0.0923, 0.25], ["Ag", "4c", 0, 0.7998, 0.25], ["In", "8f", 0, 0.3733, 0.0501]], "relaxed_in": "r²SCAN", "starting_structure": "a calculated one from the Alexandria database"}, "values": {"mean_charges_e": {"La": 1.39, "Ag": -0.74, "In": -0.33}, "mean_basin_volumes_Å3": {"La": 24.5, "Ag": 24.0, "In": 26.1}}, "ground_state": {"method": "r²SCAN", "program": "our DFT code", "energy_above_hull_meV_per_atom": 6, "magnetic_order": "none"}, "run_times": {"this_property": ["Our DFT code, r²SCAN single point with Bader charges (8 atoms, 480 k-points): 34 s on 4 vCPUs (AMD EPYC)."]}}